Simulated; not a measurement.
{"formula": "LaYO3", "space_group": "Pnma", "property": "Seebeck coefficient against doping and temperature", "of": {"carriers": "electrons"}, "method": {"name": "Boltzmann equation at a constant relaxation time, on r²SCAN's bands with spin–orbit coupling", "program": "The DFT code and BoltzTraP2 26.3.1", "known_error": "In our only tests with gaps over 1 eV in r²SCAN, on three oxides and TiCoSb, whose gaps reach 2.2 eV, it fell short of all 14 measured coefficients, typically by a third. Our checks add no k-points between the lines that a note describes, so a value can occasionally be off by several times what they show, above all where many bands cross near an edge, as in a supercell."}, "notes": ["Each mass is that of one parabolic band with as many electrons and the same conductivity or Seebeck coefficient.", "The values without an axis are for grains of all orientations side by side.", "While one sign of carrier conducts, the coefficient depends on how the relaxation time changes with energy, and not on its length. The second set of values has scattering in proportion to the density of states, which in doped crystals missed measurements by more, nearly always falling short, and sometimes had the wrong sign.", "Doping only moves the Fermi level in the static crystal's bands, which is crude at 10²¹ per cm³. Phonon drag and polarons are left out, and whether the crystal can be so doped or so heated isn't calculated.", "The remaining notes are on the crystal's structure and ground state.", "The gap in r²SCAN is typically 20 to 30% too narrow, by our tests."], "caution": "Some of these results are doubtful; see the notes after them.", "values": {"net_doping_per_cm3": [1e+18, 1e+19, 1e+20, 1e+21], "seebeck_coefficient_microvolt_per_K": {"300 K": [-655, -457, -264, -113], "600 K": [-777, -579, -382, -199], "900 K": [-832, -633, -435, -241]}, "seebeck_coefficient_with_scattering_by_density_of_states_microvolt_per_K": {"300 K": [-595, -397, -202, -28], "600 K": [-694, -496, -299, -110], "900 K": [-758, -559, -361, -168]}, "seebeck_coefficient_by_axis_microvolt_per_K": {"a": {"300 K": [-640, -442, -249, -93], "600 K": [-763, -565, -368, -188], "900 K": [-828, -630, -432, -241]}, "b": {"300 K": [-656, -458, -264, -107], "600 K": [-762, -563, -366, -179], "900 K": [-811, -612, -414, -219]}, "c": {"300 K": [-715, -517, -324, -178], "600 K": [-842, -644, -446, -255], "900 K": [-870, -672, -473, -275]}}, "conductivity_over_relaxation_time_1e18_per_ohm_m_s": {"300 K": [0.0088, 0.088, 0.85, 6.3], "600 K": [0.0049, 0.049, 0.48, 4.2], "900 K": [0.0032, 0.032, 0.32, 2.9]}, "conductivity_over_relaxation_time_by_axis_1e18_per_ohm_m_s": {"a": {"300 K": [0.012, 0.12, 1.1, 7.3], "600 K": [0.0058, 0.058, 0.56, 4.6], "900 K": [0.0036, 0.036, 0.36, 3.2]}, "b": {"300 K": [0.012, 0.12, 1.1, 8.5], "600 K": [0.0063, 0.063, 0.61, 5.1], "900 K": [0.0038, 0.037, 0.37, 3.3]}, "c": {"300 K": [0.0028, 0.028, 0.29, 3.0], "600 K": [0.0028, 0.028, 0.28, 2.7], "900 K": [0.0023, 0.023, 0.23, 2.2]}}, "fermi_level_above_the_conduction_band_bottom_eV": {"300 K": [-0.14, -0.08, -0.01, 0.07], "600 K": [-0.35, -0.23, -0.11, 0.02], "900 K": [-0.59, -0.42, -0.24, -0.05]}, "conductivity_mass_in_electron_masses": {"300 K": [3.2, 3.2, 3.3, 4.5], "600 K": [5.7, 5.7, 5.8, 6.8], "900 K": [8.7, 8.7, 8.8, 9.6]}, "seebeck_mass_in_electron_masses": {"300 K": [3.5, 3.5, 3.5, 4.2], "600 K": [4.5, 4.5, 4.5, 4.8], "900 K": [4.6, 4.6, 4.6, 4.5]}, "highest_power_factor_over_relaxation_time_1e10_W_per_m_K2_s": {"300 K": 8.1, "600 K": 17, "900 K": 17}, "doping_at_that_power_factor_per_cm3": {"300 K": 6e+20, "600 K": 1e+21, "900 K": 1e+21}, "seebeck_coefficient_at_that_power_factor_microvolt_per_K": {"300 K": -135, "600 K": -199, "900 K": -241}, "gap_of_these_bands_eV": 4.97}, "structure": {"cell": {"a": 6.089, "b": 8.526, "c": 5.885}, "sites": [["La", "4c", 0.0489, 0.25, 0.4844], ["Y", "4a", 0, 0, 0], ["O", "4c", 0.4405, 0.25, 0.6296], ["O", "8d", 0.1938, 0.569, 0.692]], "relaxed_in": "r²SCAN", "starting_structure": "a calculated one from the Materials Project"}, "ground_state": {"method": "r²SCAN", "program": "dft", "energy_above_hull_meV_per_atom": 16, "magnetic_order": "none"}, "notes_on_the_results": {"notes": ["The bands have a gap of 4.97 eV, against a gap of 4.97 eV without spin–orbit coupling. r²SCAN puts empty f bands too low and filled ones too high, so these results would be unreliable if the narrow f bands of La lay near a band edge, which this calculation doesn't tell.", "Within 0.3 eV of their bottom, the conduction bands have minima at Γ (one valley), at the zone-boundary point k = (0.5, 0, 0.5) (one valley, 0.11 eV higher), at the zone-boundary point k = (0.5, 0.5, 0.5) (one valley, shared by 2 bands, 0.16 eV higher), at Γ (one valley, 0.23 eV higher) and further off at other points. Here k is in the reciprocal axes of the conventional cell. Valleys with a barrier of under 15 meV between them count as one. Where two bands cross, the interpolation can make the crossing look like a valley.", "The sums count the calculated bands' states within 1.2 eV of the band edges, with BoltzTraP2's limit on the Fermi function's argument (fd._FD_XMAX) set to 60. For the second set, our script finds the mean squared velocity at each energy in bins of 0.005 meV, on up to eight randomly shifted k-meshes. Some of the higher conduction bands in that range were left out, which can make the values at 900 K slightly off.", "BoltzTraP2 interpolated the bands from 367 k-points that symmetry leaves distinct, and misses further points near the edges by about 2 meV. The crystal's lattice planes lie up to 8.5 Å apart, so each k-point near a band edge was put on a line of 16 across the zone, at right angles to those planes. As a check, the sums were repeated with lines of half as many, and with a Fourier series that is smoother from one line to the next, each time with other random shifts. That changes the given tables of Seebeck coefficients and conductivities by 5% or less, with a coefficient's size taken as at least 86 μV/K and at most 500.", "The highest power factor is sought among the dopings of 10¹⁷ to 10²¹ per cm³ that give the coefficient the carriers' own sign, and leave the Fermi level within 0.5 eV of the gap. At 600 and 900 K it is still rising at one of those limits."]}, "run_times": {"this_property": ["r²SCAN+SOC single point with band energies, 5 runs (20 atoms, 36 k-points): from 27 s (bands at 5 k-points) to 12 min (bands at 119 k-points) on 16 vCPUs, summing to 31 min.", "BoltzTraP2, band interpolation and Boltzmann transport, 3 runs (20 atoms, 31 bands): from 46 s (205 irreducible k-points) to 56 s (367 irreducible k-points) on 4 vCPUs (AMD EPYC), summing to 2.6 min.", "BoltzTraP2, band interpolation and search for valleys (20 atoms, 31 bands, 134 irreducible k-points): 4 s on 4 vCPUs (AMD EPYC).", "Together these used 8.3 vCPU-hours."]}}